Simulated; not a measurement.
{"formula": "TlMo6O17", "space_group": "P-3m1", "property": "relaxed structure and formation energy", "method": {"name": "r²SCAN", "program": "dft", "known_error": "On oxides and halides in our tests, it missed measured formation enthalpies by 0.07 eV per atom and volumes by 1% on average. Its competing phases and elements may have used any of our builds. Put on one zero, their energies agreed within 0.13 meV per atom in nine of ten, but about one magnetic run in fifty ended in another state."}, "notes": ["A learned potential took the relaxation's first steps, and DFT finished it. No distortion of lower symmetry was looked for, except any that an order of spins or orbitals brings, so the crystal may be unstable against one.", "The values with spin–orbit coupling rest on a further run, with no atom moved. All the others leave it out.", "The hull is built from a list of measured and predicted phases of these elements, in the same method. Most of those were relaxed by a learned potential and then loosely by DFT, which in a few left the potential's cell as it was.", "In our tests the cohesive energies of 22 transition metals missed by 0.4 eV per atom on average, and a compound carries its elements' errors in proportion.", "Without spin–orbit coupling, which lowers free atoms of Tl, Pb, Bi and Po, the cohesive energy is too high.", "The states at the Fermi level are averaged over about 0.1 eV.", "A label such as Mo1 counts that element's sites, in the structure's order.", "The formation energy is relative to hcp Tl, bcc Mo and O₂ molecules.", "Our list of phases has no other structure of this formula, so none was compared."], "caution": "Some of these results are doubtful; see the notes after them.", "structure": {"cell": {"a": 5.543, "c": 14.039}, "sites": [["Tl", "1a", 0, 0, 0], ["Mo", "2c", 0, 0, 0.2866], ["Mo", "2d", "1/3", "2/3", 0.1414], ["Mo", "2d", "1/3", "2/3", 0.569], ["O", "2d", "1/3", "2/3", 0.0184], ["O", "3f", 0.5, 0, 0.5], ["O", "6i", 0.1587, 0.8413, 0.1827], ["O", "6i", 0.1637, 0.8363, 0.6535]], "relaxed_in": "r²SCAN", "before_relaxation": {"source": "a calculated one from the Materials Project", "space_group": "P-3m1", "cell": {"a": 5.537, "c": 13.984}, "sites": [["Tl", "1a", 0, 0, 0], ["Mo", "2c", 0, 0, 0.2859], ["Mo", "2d", "1/3", "2/3", 0.14], ["Mo", "2d", "1/3", "2/3", 0.5692], ["O", "2d", "1/3", "2/3", 0.0166], ["O", "3f", 0.5, 0, 0.5], ["O", "6i", 0.1588, 0.8412, 0.1816], ["O", "6i", 0.1635, 0.8365, 0.654]]}}, "values": {"formation_energy_eV_per_atom": -2.061, "energy_above_hull_meV_per_atom": 0, "cohesive_energy_eV_per_atom": 5.57, "band_gap_eV": 0.0, "states_at_fermi_level_per_eV_per_atom": 0.11, "unenhanced_sommerfeld_coefficient_mJ_per_K2_per_mol_of_atoms": 0.25, "density_g_per_cm3": 4.68, "volume_Å3_per_atom": 15.56, "magnetic_order": "none", "formation_energy_with_spin_orbit_eV_per_atom": -2.052, "band_gap_with_spin_orbit_eV": 0.0, "states_at_fermi_level_with_spin_orbit_per_eV_per_atom": 0.11, "dimensions_of_bonding": 3, "is_polar": false, "nearest_neighbours_Å": {"Mo–O": 1.73, "Tl–O": 2.98}, "neighbours": {"Tl": "12 O (6 at 2.98 and 6 at 3.21 Å)", "Mo1": "6 O (3 at 1.78 and 3 at 2.11 Å) [MoO₆ octahedron, uneven bonds, angles 77 to 100°]", "Mo2": "4 O (1 at 1.73 and 3 at 1.77 Å) [MoO₄ tetrahedron]", "Mo3": "6 O (3 at 1.87 and 3 at 2.02 Å) [MoO₆ octahedron, angles 88 to 96°]", "O1": "1 Mo at 1.73 Å and 3 Tl at 3.21 Å", "O2": "2 Mo at 1.87 Å (180° apart)", "O3": "2 Mo at 1.77 and 2.11 Å (155° apart) and 1 Tl at 2.98 Å", "O4": "2 Mo at 1.78 and 2.02 Å (172° apart)"}, "shortest_distances_of_other_pairs_Å": {"Mo–Mo": 3.74, "Tl–Mo": 3.77}, "lowest_mixture_of_other_formulas": [{"formula": "Mo4O11", "space_group": "P2_1/c", "share_of_atoms": 0.729, "formation_energy_eV_per_atom": -2.113, "structure_is_from": "OQMD"}, {"formula": "Tl2Mo2O7", "space_group": "P-1", "share_of_atoms": 0.229, "formation_energy_eV_per_atom": -1.844, "structure_is_by_analogy": true}, {"formula": "MoO2", "space_group": "P2_1/c", "share_of_atoms": 0.042, "formation_energy_eV_per_atom": -2.11, "structure_is_from": "the Materials Project"}], "energy_above_that_mixture_meV_per_atom": -10}, "measured": ["Measured: band gap 0 eV (metallic, no gap)."], "notes_on_the_results": {"notes": ["In r²SCAN+U the crystal comes out antiferromagnetic instead.", "Through its 12 O, Tl shares faces with 2 Mo, and edges with 6 Tl and 6 Mo. Through its 6 O, Mo1 shares a face with 1 Tl, and corners with 6 Mo (Mo–O–Mo 155 to 172°). Through its 4 O, Mo2 shares edges with 3 Tl, and corners with 3 Mo (Mo–O–Mo 155°). Through its 6 O, Mo3 shares corners with 6 Mo (Mo–O–Mo 172 to 180°).", "The relaxed crystal is itself among the listed phases, one from the Materials Project, and the Materials Project or the COD lists a sample in its space group.", "No lower state came from starting with parallel or opposed spins.", "Its Fermi level lies about 0.9 eV above a gap of about 1.5 eV, with 3 electrons between them for every 24 atoms."]}, "run_times": {"relaxation_and_ground_state": ["r²SCAN single point, 17 runs: from 10 s (24 atoms, 54 k-points, light settings) to 91 s (48 atoms, 36 k-points, spin-polarised, light settings) on 4 vCPUs, summing to 9.7 min.", "r²SCAN relaxation (24 atoms, 144 k-points, 7 steps): 4 s on one H100 GPU.", "r²SCAN relaxation (24 atoms, 243 k-points, 2 steps): 19 s on 16 vCPUs (Intel Xeon).", "r²SCAN single point with band energies (24 atoms, 144 k-points, bands at 69 k-points): 3 s on one H100 GPU.", "r²SCAN single point with density of states (24 atoms, 54 k-points, 432-point k-mesh for the density of states): 6 s on 16 vCPUs (AMD EPYC).", "r²SCAN+SOC single point with density of states (24 atoms, 54 k-points, 432-point k-mesh for the density of states): 87 s on 16 vCPUs (Intel Xeon).", "Together these used 69 vCPU-minutes and 7 s of an H100."]}}